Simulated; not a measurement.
{"film": "amorphous In–Zn oxide (In:Zn = 1:2)", "defect": "one added H", "method": "Plane-wave PAW DFT in VASP 6.6.1, with the potentials In_d, Ga_d_GW, Zn, O and H, at 450 eV, in a periodic amorphous cell of about 72 metal atoms, made self-consistent at the one k-point (¼, ¼, ¼). Each run begins with a rough one in PBEsol, which in a charged cell gives a BRMIX warning, as it starts from neutral atoms. Every run is a single point at a structure that r²SCAN relaxed in our DFT code, in a cell that a learned potential had quenched. A defect's structure is a minimum from a search about one site. It needn't be the lowest there, nor its charge the stable one. The cell has one defect for about 100 O, and a uniform background cancels any charge. Its O are matched to the perfect film's by the least movement, which also names any vacant site, and a distance from the defect is from the nearest of that site and its H. r²SCAN and LAK are meta-GGAs, and HSE06 is a screened hybrid. A quadrupole coupling, as NMR sees it, is C_Q = eQV_zz/h, where V_zz is the largest principal value in size of the electric field gradient at the nucleus, with the atoms at rest and no spin. η is that tensor's asymmetry, from 0 to 1, and near 1 the sign of C_Q means little. Q is 2.85783 for ²H, −25.58 for ¹⁷O, 772 for ¹¹⁵In, 107 for ⁷¹Ga and 122 for ⁶⁷Zn, in mb (Pyykkö, Mol. Phys. 116, 1328, 2018), the last good to 8%. The cores are frozen, so their polarisation is left out. The atoms described are any H, any hydroxyl's O, the nearest metal to any H on metal and, where electrons are trapped, the nearby metal or pair of metals whose spheres gain most s electrons in r²SCAN. Beside an H, those must also match the metals that hold the electrons in our DFT code. If that leaves no O or no metal, the most changed one is added, which is that within 4 Å whose 1s level the defect moves most, up or down. In, Ga and Zn count as bonded to O within 2.65, 2.35 and 2.5 Å, and to H within 2.45, 2.2 and 2.25, and H to O within 1.3.", "film's_making": "The film is modelled by 7 cubic, periodic and stoichiometric cells of 156 atoms, with no surface and no hydrogen of their own. A learned potential cooled each from a melt, at 10 K/ps from 1,900 to 700 K, at no pressure. 1 more of this film's cells was dropped for beginning to crystallise. r²SCAN relaxed the cells to zero pressure, though a cube keeps a shear stress of about 1 GPa, and aged them: it put a vacancy (neutral, and +2) or a proton at each O, or a hydride beside each metal atom, relaxed, undid that and relaxed again, and kept any form that was over 0.04 eV lower with no O–O or metal–metal bond. A wider search can still find lower ones. A sputtered or ALD film isn't made so, and its structure may differ.", "known_errors": "Against PySCF's r²SCAN with all electrons in 11 small molecules, the gradients at In, Ga and Zn were on average 10 to 12% too small with the usual potentials, and 2 to 4% with semicore ones, which free the next s and p shells. With either they were about 4% too small at O, and 3% too large at H. In four cells of amorphous InGaZnO₄, semicore potentials raised In's by 10%, Ga's by 9% and Zn's by 4%. No value here is corrected for that. In five defects' cells with the usual potentials, a cutoff of 600 eV or four k-points moved an element's in r²SCAN by under 1% on average. No larger cell was tried, and no second code has repeated a film.", "lab_check": "Against seven measured couplings of Zn, Ga and O in crystalline oxides and hydroxides, r²SCAN's median miss was 20%, which misses our bar of 15%, LAK's 20% and HSE06's 18%. r²SCAN's were 20 to 26% too small at three Ga, 43% at the one Zn, and up to 17% too large at three O. With semicore potentials, which we tried afterwards, its median miss was 18%. We found none at In or H, or in a film.", "series": "Quadrupole couplings: added H atoms in amorphous In–Zn oxide (In:Zn = 1:2)", "cell": {"name": "cell 3, site 97", "atoms_with_no_defect": "In24 Zn48 O84", "side_Å": 12.44, "film's_density_g/cm³": 6.17}, "charge": "−1", "hydrogen_is": "a hydroxyl", "atoms_within_4_Å_of_the_defect_or_described_below,_by_their_numbers_in_this_cell,_xyz_in_Å": "H 156: 0.00 0.00 0.00; O 120: -0.76 0.56 -0.16; Zn 30: -0.20 1.82 -1.51; Zn 69: -2.14 -0.33 -1.30; O 142: -0.34 -2.04 -1.59; O 127: 1.62 0.98 -1.89; In 5: 0.77 -2.80 0.23; O 73: 1.40 -1.80 1.93; Zn 28: -2.28 -0.70 1.85; O 97: -0.81 0.24 2.92; In 17: 1.44 -1.11 -2.47; In 12: 1.26 0.08 2.88; O 78: 0.95 2.58 1.58; O 117: -2.74 -1.62 0.16; Zn 42: 2.41 2.06 0.51; O 149: 2.85 0.44 1.48; O 139: 2.38 -2.16 -0.88; Zn 40: 3.35 -1.22 0.55; O 119: -3.20 1.02 1.42; O 111: -2.90 1.55 -1.71; In 21: -1.77 2.07 2.74; O 74: -0.22 3.71 -1.29; O 107: -0.74 1.76 -3.44; In 13: -1.78 -3.51 0.53", "about_this_form": ["In r²SCAN this form's highest filled level lies over the conduction edge or within 0.3 eV of it, so in a larger cell the band may take its electrons.", "Its H is bonded as at charge +1, and metals nearby trap the two further electrons. Except in Ga-rich films with no In, such forms nearly always lie over their site's form at +1 in HSE06, even with the Fermi level at the conduction edge.", "The film doesn't go back once this defect is undone, so its changes include a lasting rearrangement."], "nuclei": [{"nucleus": "²H of atom 156", "is": "a hydroxyl's H", "neighbours_(and_how_many_O_each_metal_has)": "nearest O at 0.962 and 2.61 Å; its O has Zn at 1.93 Å (4 O), Zn at 2.00 Å (5 O)", "C_Q_MHz": {"r²SCAN": 0.319, "LAK": 0.32, "HSE06": 0.32}, "η": {"r²SCAN": 0.02, "LAK": 0.02, "HSE06": 0.02}}, {"nucleus": "¹⁷O of atom 120", "is": "a hydroxyl's O", "neighbours_(and_how_many_O_each_metal_has)": "Zn at 1.93 Å (4 O), Zn at 2.00 Å (5 O); H at 0.962 Å", "from_the_defect_Å": 0.96, "in_the_perfect_film": "Zn at 1.97 Å (4 O), Zn at 2.02 Å (4 O), Zn at 2.12 Å (5 O), In at 2.44 Å (6 O)", "moved_from_there_Å": 0.97, "in_the_perfect_film_in_r²SCAN": {"C_Q_MHz": 2.68, "η": 0.49}, "C_Q_MHz": {"r²SCAN": -7.54, "LAK": -7.83, "HSE06": -7.56}, "η": {"r²SCAN": 0.27, "LAK": 0.23, "HSE06": 0.28}}, {"nucleus": "¹¹⁵In of atom 13", "is": "a metal with a share of the trapped electrons", "neighbours": "O at 2.08, 2.09 and 2.15 Å; nearest metal In at 2.66 Å", "from_the_defect_Å": 3.97, "in_the_perfect_film": "O at 2.09, 2.09, 2.09, 2.13 and 2.13 Å; nearest metal Zn at 2.96 Å", "moved_from_there_Å": 0.42, "s_electrons_gained_in_r²SCAN": 0.14, "in_the_perfect_film_in_r²SCAN": {"C_Q_MHz": 265, "η": 0.2}, "C_Q_MHz": {"r²SCAN": -260, "LAK": -283, "HSE06": -280}, "η": {"r²SCAN": 0.68, "LAK": 0.61, "HSE06": 0.65}}, {"nucleus": "¹¹⁵In of atom 5", "is": "a metal with a share of the trapped electrons", "neighbours": "O at 2.06, 2.07, 2.23 and 2.27 Å; nearest metal In at 2.66 Å", "from_the_defect_Å": 2.91, "in_the_perfect_film": "O at 2.07, 2.08, 2.10, 2.17 and 2.19 Å; nearest metal Zn at 3.03 Å", "moved_from_there_Å": 0.28, "s_electrons_gained_in_r²SCAN": 0.1, "in_the_perfect_film_in_r²SCAN": {"C_Q_MHz": 285, "η": 0.3}, "C_Q_MHz": {"r²SCAN": -322, "LAK": -336, "HSE06": -342}, "η": {"r²SCAN": 0.95, "LAK": 0.91, "HSE06": 0.95}}], "other_atoms_within_4_Å": {"columns": "the atom (and its neighbours), its distance from the defect in Å, C_Q in MHz in the perfect film in r²SCAN, the same here in r²SCAN, LAK and HSE06, and η here in r²SCAN", "rows": ["Zn 30 (4 O) 2.38 -23.7 18.8 19.1 19.4 0.93", "Zn 69 (5 O, was 4 O) 2.52 11.3 20.2 20.7 20.3 0.48", "O 142 (In3Zn, was In3) 2.61 -5.66 -3.78 -3.66 -4.06 0.95", "O 127 (In2Zn2, was In2Zn3) 2.68 -1.70 1.28 1.26 1.29 0.71", "O 73 (In2Zn2, was In2Zn3) 2.99 3.15 3.08 2.86 3.30 0.65", "Zn 28 (4 O, was 5 O) 3.02 -16.7 28.5 29.2 28.8 0.34", "O 97 (In2Zn2) 3.05 2.21 -2.66 -2.44 -2.86 0.59", "In 17 (6 O) 3.06 345 145 143 151 0.55", "In 12 (5 O) 3.14 213 244 241 257 0.52", "O 78 (In2Zn, was In3Zn) 3.18 -2.25 2.60 2.39 2.71 0.55", "O 117 (InZn3) 3.19 -2.57 -2.64 -2.54 -2.71 0.56", "Zn 42 (3 O, was 4 O) 3.21 22.2 49.2 50.1 50.1 0.45", "O 149 (InZn3) 3.24 -1.29 0.57 0.50 0.61 0.89", "O 139 (In2Zn) 3.33 1.83 1.38 1.20 1.52 0.63", "Zn 40 (5 O) 3.60 -11.5 -14.3 -14.7 -14.8 0.22", "O 119 (In2Zn2) 3.65 -2.84 -4.10 -3.94 -4.24 0.60", "O 111 (In2Zn2) 3.71 2.47 1.92 1.88 1.97 0.94", "In 21 (5 O, was 6 O) 3.86 214 159 157 166 0.56", "O 74 (InZn2) 3.93 4.45 4.48 4.18 4.67 0.23", "O 107 (In2Zn2) 3.94 2.19 2.54 2.37 2.69 0.88"]}, "run_times": ["r²SCAN ground state, with core levels and field gradients, in VASP, 2 runs (156 to 157 atoms): 446 to 632 s each on 16 vCPUs (AMD EPYC, Intel Xeon).", "LAK ground state, with core levels and field gradients, in VASP (157 atoms): 754 s on 16 vCPUs (Intel Xeon).", "HSE06 ground state, with core levels and field gradients, in VASP (157 atoms): 2,163 s on 16 vCPUs (Intel Xeon)."]}